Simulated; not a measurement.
{"formula": "MoO3", "space_group": "R3c", "property": "large polarons", "method": {"name": "r²SCAN, by Fröhlich's model and Feynman's solution of it, from the band masses, the Born charges and the vibrations at Γ", "program": "dft", "known_error": "In our tests on six simple semiconductors and halides, the electrons' coupling lay within 20% of the value that follows from measurements in five (listed by Devreese, arXiv:cond-mat/0004497) and was half of it in CuCl (whose measured phonon we took from memory), and holes, edges of d or f bands and compounds of Pb, Bi or Po weren't tested."}, "notes": ["Masses are in electron masses, at the polar phonons' energy from each band edge, and α is the Fröhlich coupling. The model leaves out short-range forces, which can trap a carrier whatever its α.", "Here k is in the reciprocal vectors of the cell that is given.", "The remaining notes are on the crystal's structure and ground state.", "The gap in r²SCAN is typically 20 to 30% too narrow, by our tests."], "caution": "Some of these results are doubtful; see the notes after them.", "structure": {"cell": {"a": 5.266, "c": 13.459}, "sites": [["Mo", "6a", 0, 0, 0], ["O", "18b", 0.0002, 0.4286, 0.2747]], "relaxed_in": "r²SCAN", "starting_structure": "a calculated one from the Alexandria database"}, "values": {"electron_frohlich_coupling": null, "electron_polaron_binding_meV": null, "electron_polaron_mass_m_e": null, "hole_frohlich_coupling": null, "hole_polaron_binding_meV": null, "hole_polaron_mass_m_e": null, "mean_longitudinal_polar_phonon_meV": 66}, "ground_state": {"method": "r²SCAN", "program": "dft", "energy_above_hull_meV_per_atom": 14, "magnetic_order": "none"}, "notes_on_the_results": {"notes": ["ε∞ is 5.23 and ε₀ is 20.0, and 1/ε∞ − 1/ε₀, as a mean over directions, is 0.139. The longitudinal polar modes that screen most lie between 11 and 120 meV. One mean stands for them only roughly.", "Electrons, at a point near k = (0.32, 0, 0.3): the conductivity mass is 1.0, and α uses ⟨√m⟩² = 1.4. Summed over the polar modes, α is 2.54, and with a mean phonon of 66 meV the length √(ħ/2mω) is 6.5 Å. The polaron is bound by 175 meV, and its mass is 2.1. With the band's anisotropy, the coupling is taken to add to the polaron's mass as α = 3.24 would in a round band. By direction and band, the masses run from about 0.49 to 4.0 or more, so one mass stands for them only roughly. None of these numbers for the electrons counts as a value, since in r²SCAN another valley at a point near k = (0.16, 0.13, 0.04), or a flat stretch of the band, lies within 0.05 eV of their edge, and the model leaves that out.", "Holes, at Γ: the conductivity mass is 2.8, and α uses ⟨√m⟩² = 3.0, over 2 bands. Summed over the polar modes, α is 3.80, and with a mean phonon of 66 meV the length √(ħ/2mω) is 4.3 Å. The polaron is bound by 266 meV, and its mass is 6.8. The bands' mixing, which is left out, would make the polaron heavier. By direction and band, the masses run from about 1.3 to 11 or more, so one mass stands for them only roughly. So heavy a carrier, with so short a length, may really be a small polaron, which this model doesn't describe. None of these numbers for the holes counts as a value, since in r²SCAN another valley at the zone-boundary point k = (0, 0.5, 1), or a flat stretch of the band, lies within 0.05 eV of their edge, and the model leaves that out.", "The remaining notes are on the crystal's structure and ground state.", "The crystal's relaxation began in space group Cc with 8 atoms in the primitive cell, and ended within 0.03 Å of the higher symmetry of space group R3c.", "The crystal lies 14 meV per atom above another structure of this formula, one from the Materials Project in space group P2_1/c."]}, "run_times": {"this_property": ["r²SCAN DFPT Γ-point phonons, permittivity and Born charges with their ground state (8 atoms, 5×5×5 k-mesh, further k-points of its own for the field's response): 17 s on 16 vCPUs (AMD EPYC).", "r²SCAN DFPT Γ-point phonons with their ground state (8 atoms, 8×8×8 k-mesh): 28 s on 16 vCPUs (AMD EPYC).", "r²SCAN single point with band energies (8 atoms, 100 k-points, bands at 393 k-points): 9 s on 16 vCPUs (AMD EPYC).", "r²SCAN single point with band energies, 8 runs (8 atoms, 100 k-points): from 8 s (bands at 15 k-points) to 22 s (bands at 105 k-points) on 4 vCPUs, summing to 90 s.", "Together these used 20 vCPU-minutes."]}}